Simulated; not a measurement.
{"formula": "CrI2", "space_group": "C2/m", "property": "electric field gradients and quadrupole couplings", "method": {"name": "r²SCAN+U+rVV10 (U = 1 eV on Cr)", "program": "dft", "known_error": "In our tests on 74 crystals, none a known magnet or with a U, 83 quadrupole couplings lay typically 10% from the measured ones, but small ones can be far off, and in four salts with nearly degenerate d orbitals Fe's Mössbauer splittings were mostly 1.6 to 3 times too large."}, "notes": ["The gradients are for atoms at rest. Vzz is the tensor's principal value of largest size. A coupling is the size of eQVzz/h, for the isotope's tabulated quadrupole moment Q (Stone, IAEA, INDC(NDS)-0833, 2021).", "Spin–orbit coupling is left out, which can move the gradients at and beside I. In our tests it moved some heavy elements' by next to nothing, and Bi's in Bi₂Se₃ by over half.", "The gradients are those of the magnetic state, whose order, uneven filling of the orbitals or slight distortion can give a site a gradient or an asymmetry that the structure's symmetry forbids. Where it makes a site's atoms differ, the largest is given. An NQR line leaves out the hyperfine field of that order, which would split it.", "The remaining notes are on the crystal's structure and ground state.", "In our tests on five chlorides and bromides, the gap in r²SCAN with a U was up to 1.5 eV too narrow.", "r²SCAN+U+rVV10 can choose the wrong magnetic order, or give one to a crystal that really has none."], "caution": "The crystal's structure or ground state is in some doubt; see the notes after the results.", "values": {"sites": {"Cr": {"Vzz_1e21_V_per_m2": -4.65, "asymmetry": 0.01, "isotope": "53Cr", "quadrupole_coupling_size_MHz": 16.9, "highest_NQR_line_MHz": 8.43}, "I": {"Vzz_1e21_V_per_m2": -19.1, "asymmetry": 0.35, "Vzz_axis": "at 88° to its shortest bond (to Cr)", "isotope": "127I", "quadrupole_coupling_size_MHz": 317, "highest_NQR_line_MHz": 93.0}}}, "structure": {"cell": {"a": 7.546, "b": 3.946, "c": 7.519, "beta": 115.26}, "sites": [["Cr", "2a", 0, 0, 0], ["I", "4i", 0.2662, 0, 0.7567]], "relaxed_in": "r²SCAN+U+rVV10 (U = 1 eV on Cr)", "starting_structure": "a calculated one from the Materials Project"}, "ground_state": {"method": "r²SCAN+U+rVV10", "program": "dft", "energy_above_hull_meV_per_atom": 0, "magnetic_order": "antiferromagnetic"}, "notes_on_the_results": {"notes": ["By Löwdin's projections, I's p orbital along the axis of Vzz holds 1.89 electrons, and the two across it 1.74 each on average. These counts move charge from anions to cations, so they compare only between sites with like neighbours, and to about 0.03 electron. In our tests an imbalance of under 0.2 electron followed the gradient poorly.", "The remaining notes are on the crystal's structure and ground state.", "The lowest calculated mixture of competing phases rests on the fitted energy of Cr, with which that metal's compounds are usually off by 0.1 eV for each of its atoms, and seldom by over 0.3. Alloys and other metal-rich compounds of Cr are left out in r²SCAN+U+rVV10, and one of them might lower the mixture.", "The electrons with a U may settle in several states, and this is the lowest that a search found in this cell."]}, "run_times": {"this_property": ["r²SCAN+U+rVV10 single point with electric field gradients (6 atoms, 200 k-points, spin-polarised): 19 s on 16 vCPUs (AMD EPYC).", "r²SCAN+U+rVV10 single point (6 atoms, 200 k-points, spin-polarised): 21 s on 16 vCPUs (AMD EPYC).", "Together these used 11 vCPU-minutes."]}}